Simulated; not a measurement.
{"formula": "ZnAs", "space_group": "Pbca", "property": "relaxed structure and ground state", "method": {"name": "optB86b-vdW", "program": "VASP 6.6.1", "in_general": "The crystal is relaxed with density functional theory in VASP, a plane-wave PAW code, using optB86b-vdW, a nonlocal van der Waals functional, with spin. DFT starts from a learned potential's guess (PET-MAD or PET-OMat) where that lies near the starting structure, and from the starting structure too where the guess goes far. A few collinear magnetic orders are tried wherever a moment survives, and the relaxation keeps the starting symmetry unless such an order lowers it. All this is at 0 K, for perfectly ordered crystals, without zero-point energy, spin–orbit coupling or a Hubbard U. VASP gives the energies, forces and stresses, and our own optimiser moves the atoms and the cell, with the stress corrected for the finite cutoff."}, "values": {"volume_Å3_per_atom": 19.57, "density_g_per_cm3": 5.95, "formation_energy_eV_per_atom": -0.126, "band_gap_eV": 0.25, "least_direct_gap_eV": 0.62, "magnetic_order": "none"}, "structure": {"cell": {"a": 5.705, "b": 7.26, "c": 7.558}, "sites": [["Zn", "8c", 0.0421, 0.1174, 0.1334], ["As", "8c", 0.1372, 0.5745, 0.8978]], "relaxed_in": "optB86b-vdW", "starting_structure": "a measured one from the Crystallography Open Database", "before_relaxation": {"space_group": "Pbca", "cell": {"a": 5.673, "b": 7.275, "c": 7.557}, "sites": [["Zn", "8c", 0.0414, 0.1202, 0.1355], ["As", "8c", 0.1382, 0.5727, 0.8992]]}}, "measured": ["Measured at 300 K: a = 5.673 Å, b = 7.275 Å and c = 7.557 Å (Fischer et al., Inorganic Chemistry, 2014; COD 4340532). The relaxed volume is 0.4% larger. In the measured cell, the relaxed fractional coordinates put every atom within 0.03 Å of its measured place."], "notes_on_the_results": {"notes": ["Relaxed ZnAs: space group Pbca, 16 atoms in the primitive cell, 19.57 Å³ per atom, 5.95 g/cm³", "Neighbours: Zn has 4 As at 2.47 to 2.71 Å and 1 Zn at 2.68 Å [ZnAs₄, with angles of 88 to 132°]. As has 1 As at 2.45 Å and 4 Zn at 2.47 to 2.71 Å.", "Formation energy: −0.126 eV per atom, from hcp Zn (space group P6_3/mmc) and grey As (space group R-3m).", "Magnetism: no moments survive from a start with parallel spins.", "Band gap (optB86b-vdW): 0.25 eV, indirect, from a point near k = (0.43, 0, 0) to a point near k = (0.27, 0.23, 0.12). At their nearest, the two edges' k-points lie 0.28 Å⁻¹ apart. The least direct gap is 0.62 eV, at a point near k = (0.46, 0, 0). Here k is in the reciprocal axes of the conventional cell."]}, "run_times": {"this_calculation": ["VASP, optB86b-vdW single point, 3 runs (16 atoms): from 94 s (16 k-points, spin-polarised, light settings) to 2.4 min (64 k-points) on 32 vCPUs (AMD EPYC), summing to 5.5 min.", "The learned potential PET-OMat, finite-difference Hessian to precondition DFT's relaxation, 2 runs (16 atoms): 10 to 11 s each on 4 vCPUs (AMD EPYC).", "VASP, optB86b-vdW relaxation, 2 runs (16 atoms): 4.0 min (72 k-points, 3 steps) and 4.5 min (36 k-points, 5 steps) on 32 vCPUs (AMD EPYC).", "VASP, optB86b-vdW single point with band energies (16 atoms, 72 k-points, bands at 168 k-points): 7.1 min on 32 vCPUs (AMD EPYC).", "Together these used 11 vCPU-hours."]}}